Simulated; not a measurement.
{"formula": "Ag2TeO4", "space_group": "C2/c", "property": "refractive index and optical absorption", "method": {"name": "r²SCAN by independent particles, moved to HSE06's gap, without excitons, local fields, phonons or spin–orbit coupling", "program": "dft", "known_error": "In our tests on 54 crystals with direct gaps over 1.2 eV, it missed the refractive index measured below the gap by 3% on average, while Abbe numbers were about a quarter too high, and absorption near the edge was often only half the measured."}, "notes": ["The onsets share the error of HSE06's gap. In our tests on 80 compounds of Cu or Ag, HSE06 missed the measured gap by 0.35 eV on average, and was usually too narrow.", "The remaining notes are on the crystal's structure and ground state.", "r²SCAN puts Cu's and Ag's filled d levels too high, so such a compound's gap is typically 0.8 to 1.5 eV too narrow, and can close."], "caution": "Some of these results are doubtful; see the notes after them.", "values": {"refractive_index_at_long_wavelengths": 2.2, "electronic_permittivity": 4.82, "refractive_index_at_589_nm": 2.31, "refractive_index_at_589_nm_by_polarisation": {"along b": 2.29, "along c": 2.29, "along a": 2.36}, "birefringence_at_long_wavelengths": 0.021, "birefringence_at_589_nm": 0.072, "abbe_number": null, "onset_of_direct_absorption_at_1_per_μm_eV": 1.58, "onset_above_band_gap_eV": 0.34, "onset_of_direct_absorption_at_10_per_μm_eV": 3.21, "direct_absorption_at_589_nm_per_μm": 3.0, "efficiency_of_an_ideal_solar_cell_0.5_μm_thick_by_direct_absorption_percent": 25.2}, "structure": {"cell": {"a": 8.994, "b": 9.294, "c": 13.72, "beta": 90.92}, "sites": [["Ag", "4e", 0, 0.0404, 0.25], ["Ag", "4e", 0, 0.7194, 0.25], ["Ag", "8f", 0.1335, 0.3522, 0.5679], ["Ag", "8f", 0.1774, 0.4399, 0.3252], ["Te", "4a", 0, 0, 0], ["Te", "8f", 0.2064, 0.2932, 0.1042], ["O", "8f", 0.0423, 0.1548, 0.0961], ["O", "8f", 0.0842, 0.4396, 0.1504], ["O", "8f", 0.1213, 0.0756, 0.8927], ["O", "8f", 0.1604, 0.1125, 0.5469], ["O", "8f", 0.1645, 0.3454, 0.9665], ["O", "8f", 0.2363, 0.2862, 0.7749]], "relaxed_in": "r²SCAN", "starting_structure": "a calculated one from the Materials Project"}, "ground_state": {"method": "r²SCAN", "program": "dft", "energy_above_hull_meV_per_atom": 0, "magnetic_order": "none"}, "notes_on_the_results": {"notes": ["Every transition is moved up by 0.98 eV, which makes the least direct gap 1.25 eV, as in HSE06. That is also its band gap.", "The transition across r²SCAN's least direct gap, at Γ, is forbidden or nearly so: its Kane energy 2|p|²/m is under 0.01 eV. No transition at that point up to 3.0 eV higher has a mean Kane energy of 1 eV.", "Direct absorption that is under 1 per μm, but can still matter in a thick piece, begins at the least direct gap of 1.25 eV.", "Some polarisation reaches 1 per μm at 1.37 eV, and at 1.72 eV all of them do, a spread of 0.36 eV. The first polarisation lies along b and the last at 34° from a, 90° apart.", "Light of 589 nm lies above the direct gap, so the index there is the real part of a complex one, which we haven't tested and which can change fast with the wavelength. The mean index rises by 0.0115 from 656 to 486 nm, for an Abbe number of 114.2, which doesn't count, since the crystal absorbs at or near those wavelengths.", "Sunlight (AM1.5G) offers 37.6 mA/cm² above the band gap of 1.25 eV, of which a film 500 nm thick on a mirror, with no reflection at its front, absorbs 28.9. With only the radiative loss of a perfect absorber with that gap, a film's efficiency would be 25.2%. That is as uncertain as the absorption near the edge.", "The shift exceeds the gap that it corrects, so the strength of the absorption near the edge is uncertain. If p, d or f levels of Te form a band edge, spin–orbit coupling mixes them, which can brighten a weak or forbidden transition, though not one that parity forbids, and can shrink the spread between polarisations.", "The remaining notes are on the crystal's structure and ground state.", "The ground state's band edges weren't searched for again with spin–orbit coupling, so its gap with that may be too wide."]}, "run_times": {"this_property": ["HSE06 single point with band energies (42 atoms, 30 k-points, bands at 5 k-points): 1.8 min on 32 vCPUs (AMD EPYC).", "r²SCAN single point with independent-particle optics, 2 runs (42 atoms, 72 k-points): 47 s (1 k-point for the optics, 48 empty bands) and 29 min (124 empty bands, k·p interpolation between the k-points) on 16 vCPUs (AMD EPYC).", "Together these used 9.0 vCPU-hours."]}}